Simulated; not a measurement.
{"formula": "Cs2SrI2Cl2", "space_group": "I4/mmm", "property": "relaxed structure and formation energy", "method": {"name": "r²SCAN+rVV10", "program": "dft"}, "notes": ["A learned potential took the relaxation's first steps, and DFT finished it. No distortion of lower symmetry was looked for, except any that an order of spins or orbitals brings, so the crystal may be unstable against one.", "The values with spin–orbit coupling rest on a further run, with no atom moved. All the others leave it out.", "The hull is built from a list of measured and predicted phases of these elements, in the same method. Most of those were relaxed by a learned potential and then loosely by DFT, which in a few left the potential's cell as it was.", "The formation energy is relative to bcc Cs, fcc Sr (ferromagnetic in r²SCAN+rVV10, unlike the real metal; the moments lower that metal by about 8 meV per Sr atom), solid I₂ and Cl₂ molecules.", "Our list of phases has no other structure of this formula, so none was compared.", "The gap of a halide in r²SCAN+rVV10 is typically 25 to 35% too narrow, by our tests.", "With spin–orbit coupling a gap in r²SCAN+rVV10 is usually too narrow, so it needn't be nearer the real one than the gap without."], "structure": {"cell": {"a": 5.622, "c": 19.114}, "sites": [["Cs", "4e", 0, 0, 0.3682], ["Sr", "2a", 0, 0, 0], ["I", "4e", 0, 0, 0.1696], ["Cl", "4c", 0, 0.5, 0]], "relaxed_in": "r²SCAN+rVV10", "before_relaxation": {"source": "a calculated one, made by putting other elements into a structure from the Materials Project or the Crystallography Open Database and relaxing it with the learned potential PET-OMat", "space_group": "I4/mmm", "cell": {"a": 5.723, "c": 19.743}, "sites": [["Cs", "4e", 0, 0, 0.365], ["Sr", "2a", 0, 0, 0], ["I", "4e", 0, 0, 0.1663], ["Cl", "4c", 0, 0.5, 0]]}}, "values": {"formation_energy_eV_per_atom": -2.264, "energy_above_hull_meV_per_atom": 22, "cohesive_energy_eV_per_atom": 3.55, "band_gap_eV": 4.79, "gap_is_direct": true, "least_direct_gap_eV": 4.79, "density_g_per_cm3": 3.73, "volume_Å3_per_atom": 43.15, "magnetic_order": "none", "formation_energy_with_spin_orbit_eV_per_atom": -2.256, "band_gap_with_spin_orbit_eV": 4.49, "least_direct_gap_with_spin_orbit_eV": 4.49, "dimensions_of_bonding": 3, "is_polar": false, "nearest_neighbours_Å": {"Sr–Cl": 2.81, "Sr–I": 3.24, "Cs–Cl": 3.78}, "neighbours": {"Cs": "4 Cl at 3.78 Å and 5 I (1 at 3.80 and 4 at 4.04 Å)", "Sr": "4 Cl at 2.81 Å and 2 I at 3.24 Å [SrCl₄I₂ octahedron]", "I": "1 Sr at 3.24 Å and 5 Cs (1 at 3.80 and 4 at 4.04 Å)", "Cl": "2 Sr at 2.81 Å (180° apart) and 4 Cs at 3.78 Å"}, "lowest_mixture_of_other_formulas": [{"formula": "CsI", "space_group": "Pm-3m", "share_of_atoms": 0.571, "formation_energy_eV_per_atom": -1.802, "structure_is_from": "the Materials Project"}, {"formula": "SrCl2", "space_group": "Pnma", "share_of_atoms": 0.429, "formation_energy_eV_per_atom": -2.932, "structure_is_by_analogy": true}], "energy_above_that_mixture_meV_per_atom": 22}, "notes_on_the_results": {"notes": ["Through its 2 I and 4 Cl, Sr shares corners with 4 Sr (Sr–Cl–Sr 180°). That count leaves out Cs.", "The SrCl₂ in the mixture lies 9 meV per atom below a measured form, which is in space group Fm-3m (COD 1541509).", "No moments survive from a start with parallel spins.", "The band gap is direct, at Γ."], "on_the_method": {"known_error": "On compounds with a large volume per atom in our tests, it missed measured formation enthalpies by 0.06 eV per atom and volumes by 1.7% on average. Its competing phases and elements may have used any of our builds. Put on one zero, their energies agreed within 0.13 meV per atom in nine of ten, but about one magnetic run in fifty ended in another state."}}, "run_times": {"relaxation_and_ground_state": ["The learned potential PET-MAD, first guess at the structure, which DFT may not use (7 atoms): 11 s on 4 vCPUs (AMD EPYC).", "r²SCAN+rVV10 single point, 2 runs (7 atoms): 6 s (25 k-points) and 12 s (32 k-points, spin-polarised) on 4 vCPUs (Intel Xeon).", "r²SCAN+rVV10 relaxation (7 atoms, 32 k-points, 7 steps): 20 s on 4 vCPUs (Intel Xeon).", "r²SCAN+rVV10 relaxation (7 atoms, 147 k-points, 2 steps): 6 s on 16 vCPUs (Intel Xeon).", "r²SCAN+rVV10 single point with band energies, 2 runs (7 atoms, 32 k-points): 8 s (bands at 3 k-points) and 17 s (bands at 49 k-points) on 4 vCPUs (Intel Xeon).", "r²SCAN+rVV10+SOC single point with band energies, 2 runs (7 atoms, 25 k-points): 11 s (with a search for the band edges over many further k-points) and 13 s (bands at 8 k-points) on 16 vCPUs (Intel Xeon).", "Together these used 13 vCPU-minutes."]}}